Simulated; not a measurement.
{"formula": "Na3VB6O13", "space_group": "P2_12_12_1", "property": "relaxed structure and ground state", "method": {"name": "PBE+U (U = 2.4 eV on V)", "program": "dft", "in_general": "The crystal is relaxed with density functional theory in a plane-wave PAW code, using PBE+U, with spin. That is PBE, a GGA functional, with Dudarev's U of 2.4 eV on V, 2.8 eV on Cr, 3.9 eV on Mn, 3.5 eV on Fe, 3.32 eV on Co, 6.2 eV on Ni, 4.38 eV on Mo and 6.2 eV on W. DFT starts from a learned potential's guess (PET-MAD or PET-OMat) where that lies near the starting structure, and from the starting structure too where the guess goes far. A few collinear magnetic orders are tried wherever a moment survives, and the relaxation keeps the starting symmetry unless such an order, or an order of the orbitals, lowers it. All this is at 0 K, for perfectly ordered crystals, without zero-point energy, spin–orbit coupling or long-range dispersion forces. Each U acts on the metal's d orbitals, made orthogonal to its neighbours' orbitals. The values are those that Wang et al. use (2021, Sci. Rep. 11, 15496), but we refitted V's, Cr's and Fe's to measured enthalpies, since theirs act on other orbitals and are too strong on these. With a U the d electrons can settle in several states. So where a magnetic ion's electrons have a choice of orbitals, or a magnet has little or no gap, the DFT code searches for the lowest state within the cell. Where its orbitals have less symmetry than the crystal, the atoms are free to follow.", "caveats": ["The reference energies of O₂, F₂, Cl₂ and each metal with a U, and most values of U, were fitted to measured formation enthalpies, which may have included this crystal's."]}, "structure": {"cell": {"a": 7.778, "b": 10.347, "c": 12.878}, "sites": [["Na", "4a", 0.1255, 0.0028, 0.0252], ["Na", "4a", 0.2323, 0.2964, 0.2584], ["Na", "4a", 0.2308, 0.7285, 0.2567], ["V", "4a", 0.0496, 0.9802, 0.7444], ["B", "4a", 0.0208, 0.6298, 0.0736], ["B", "4a", 0.0224, 0.3713, 0.0738], ["B", "4a", 0.0995, 0.0019, 0.2797], ["B", "4a", 0.2076, 0.2773, 0.5046], ["B", "4a", 0.2139, 0.724, 0.5002], ["B", "4a", 0.2124, 0.5024, 0.9404], ["O", "4a", 0.019, 0.8279, 0.7793], ["O", "4a", 0.0407, 0.1174, 0.3179], ["O", "4a", 0.0358, 0.0706, 0.8498], ["O", "4a", 0.0385, 0.8864, 0.3177], ["O", "4a", 0.1205, 0.8361, 0.4936], ["O", "4a", 0.0948, 0.5004, 0.036], ["O", "4a", 0.1242, 0.1618, 0.4929], ["O", "4a", 0.114, 0.5256, 0.8448], ["O", "4a", 0.1657, 0.3884, 0.4502], ["O", "4a", 0.1562, 0.7255, 0.0731], ["O", "4a", 0.1599, 0.2767, 0.0753], ["O", "4a", 0.1925, 0.6204, 0.4332], ["O", "4a", 0.2227, 0.0005, 0.2019]], "relaxed_in": "PBE+U (U = 2.4 eV on V)", "starting_structure": "a measured one from the Crystallography Open Database", "before_relaxation": {"space_group": "P2_12_12_1", "cell": {"a": 7.736, "b": 10.188, "c": 12.57}, "sites": [["Na", "4a", 0.1306, 0.0018, 0.0246], ["Na", "4a", 0.2315, 0.2884, 0.2622], ["Na", "4a", 0.236, 0.721, 0.2615], ["V", "4a", 0.0479, 0.9927, 0.7483], ["B", "4a", 0.0315, 0.6298, 0.0751], ["B", "4a", 0.0324, 0.3701, 0.0746], ["B", "4a", 0.096, 0.0005, 0.2776], ["B", "4a", 0.1987, 0.2742, 0.5053], ["B", "4a", 0.1994, 0.726, 0.5051], ["B", "4a", 0.225, 0.5015, 0.9411], ["O", "4a", 0.0269, 0.8519, 0.8116], ["O", "4a", 0.0315, 0.117, 0.3147], ["O", "4a", 0.0365, 0.1083, 0.8386], ["O", "4a", 0.0358, 0.884, 0.3163], ["O", "4a", 0.108, 0.8393, 0.4981], ["O", "4a", 0.11, 0.4998, 0.0392], ["O", "4a", 0.1118, 0.1585, 0.4954], ["O", "4a", 0.124, 0.5103, 0.8428], ["O", "4a", 0.1614, 0.3841, 0.4459], ["O", "4a", 0.1652, 0.7283, 0.0754], ["O", "4a", 0.1669, 0.2728, 0.077], ["O", "4a", 0.1709, 0.6195, 0.4392], ["O", "4a", 0.2247, 0.0007, 0.2017]]}}, "values": {"volume_Å3_per_atom": 11.27, "density_g_per_cm3": 2.52, "formation_energy_eV_per_atom": -2.616, "band_gap_eV": 3.58, "least_direct_gap_eV": 3.58, "magnetic_order": "none"}, "measured": ["The calculation began from the structure of COD 4502270 (Fan et al., Crystal Growth & Design, 2009, doi:10.1021/cg900877h)."], "notes_on_the_results": {"notes": ["Relaxed Na₃VB₆O₁₃: space group P2_12_12_1, 92 atoms in the primitive cell, 11.27 Å³ per atom, 2.52 g/cm³", "Neighbours: Na1 has 8 O at 2.40 to 2.94 Å. Na2 has 8 O (6 at 2.34 to 2.70 and 2 at 3.07 to 3.15 Å) [1 more O at 3.43 Å]. Na3 has 8 O (5 at 2.35 to 2.59 and 3 at 2.90 to 3.11 Å) [1 more O at 3.36 Å]. V has 4 O at 1.65 to 1.86 Å [VO₄ tetrahedron, uneven bonds, angles 104 to 118°]. B1, B2 and B6 have 4 O at 1.45 to 1.54 Å. B3, B4 and B5 have 3 O at 1.37 to 1.39 Å. O1 has 1 V at 1.66 Å and 2 Na at 2.34 and 2.36 Å. O2, O4 and O9 have 2 B at 1.37 to 1.48 Å (121 to 122° apart) and 2 Na at 2.35 to 2.70 Å. O3 has 1 V at 1.65 Å and 3 Na (1 at 2.47, 1 at 3.01 and 1 at 3.07 Å). O5 and O7 have 2 B at 1.37 to 1.46 Å (129 to 131° apart) and 1 Na at 2.62 Å. O6 has 3 B (2 at 1.53 and 1 at 1.54 Å). O8 and O13 have 1 B at 1.39 to 1.47 Å, 1 V at 1.78 to 1.86 Å (B–O–V 116 to 151°) and 2 Na (1 at 2.40 to 2.46 and 1 at 2.90 to 3.11 Å). O10 and O11 have 2 B at 1.38 to 1.45 Å (121 to 123° apart) and 2 Na (1 at 2.43 to 2.44 and 1 at 2.92 to 2.94 Å). O12 has 2 B at 1.39 and 1.47 Å (125° apart) and 2 Na at 2.55 and 2.81 Å. The shortest Na–B distance is 2.99 Å, Na–V 3.29 Å and Na–Na 3.68 Å.", "DFT ends in this structure both from the starting structure and from a learned potential's guess.", "Formation energy: −2.616 eV per atom, from bcc Na (space group Im-3m), V's fitted energy, α-rhombohedral B (space group R-3m) and O₂'s fitted energy.", "Magnetism: no moments survive from a start with parallel spins.", "Occupations of the d shells' natural orbitals, out of 1 for each spin, with U = 2.4 eV on V: V, 0.39, 0.36, 0.32, 0.31, 0.27 in both spins.", "Band gap (PBE+U): 3.58 eV, direct, at Γ."]}, "run_times": {"this_calculation": ["The learned potential PET-OMat, first guess at the structure, which DFT may not use (92 atoms): 46 s on 4 vCPUs (AMD EPYC).", "PBE+U single point, 3 runs (92 atoms): from 31 s to 88 s (both of those: 12 k-points, spin-polarised) on 16 vCPUs (Intel Xeon), summing to 3.0 min.", "PBE+U relaxation, 2 runs (92 atoms, 8 steps): 33 s (8 k-points) and 46 s (12 k-points) on 16 vCPUs (Intel Xeon).", "PBE+U single point with band energies, 2 runs (92 atoms, 54 k-points): 2.6 min (bands at 4 k-points) and 5.8 min (bands at 28 k-points) on 16 vCPUs (Intel Xeon).", "Together these used 3.4 vCPU-hours."]}}